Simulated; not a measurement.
{"formula": "HfCo2Zn", "space_group": "P4/mmm", "property": "magnetic ground state among collinear orders", "method": {"name": "r²SCAN", "program": "dft", "known_error": "On metals of V to Ni other than oxides and halides in our tests, it told rightly whether a magnet has a net moment or is an antiferromagnet in 82 of 96, made strong magnets' net moments 14% too large on average, and gave moments to 13 of 22 that have no magnetic order. Its competing phases and elements may have used any of our builds. Put on one zero, their energies agreed within 0.13 meV per atom in nine of ten, but about one magnetic run in fifty ended in another state."}, "notes": ["The moments are spins alone, and a site's is that within a sphere whose radius is about 0.4 of its atom's shortest bond.", "The values with spin–orbit coupling rest on a further run, with no atom moved and the spins started along c. All the others leave it out.", "r²SCAN puts the magnetic metals Cr, Fe and Co too low in energy beside many of their compounds, so one that has been made can seem unstable, most of all where that element is among its competing phases.", "Plain r²SCAN's moments in the antiferromagnetic metals that we tested were about right where the measured ones are large, but 1 to 2 μB too high where those are about 2 μB or less. Plain r²SCAN also gives moments, small or large, to many metals that have no magnetic order."], "caution": "Some of these results are doubtful; see the notes after them.", "values": {"magnetic_order": "antiferromagnetic", "kind_of_order_is_decided_in_this_method": true, "net_moment_μB_per_formula_unit": 0.0, "site_moments_μB": {"Co": [1.07, -1.07]}, "with_spin_orbit": {"sizes_of_spin_moments_μB": {"Co": 1.06}}, "without_it_on_the_same_k_points": {"sizes_of_spin_moments_μB": {"Co": 1.07}}, "list_of_orders": [{"order": "the ground state's order (spins opposed in none of the Co–Co pairs at 2.89 Å and all at 3.22 Å)", "energy_meV_per_magnetic_atom": -24}, {"order": "spins opposed in half of the Co–Co pairs at 2.89 Å and none at 3.22 Å (0.8 μB on Co)", "energy_meV_per_magnetic_atom": -9.6}, {"order": "spins opposed in all of the Co–Co pairs at 2.89 Å and none at 3.22 Å (0.7 μB on Co)", "energy_meV_per_magnetic_atom": -1.7}, {"order": "no moments", "energy_meV_per_magnetic_atom": 0}]}, "structure": {"cell": {"a": 4.088, "c": 3.216}, "sites": [["Hf", "1a", 0, 0, 0], ["Co", "2e", 0, 0.5, 0.5], ["Zn", "1c", 0.5, 0.5, 0]], "relaxed_in": "r²SCAN", "starting_structure": "a calculated one from the Open Quantum Materials Database"}, "ground_state": {"method": "r²SCAN", "program": "dft", "energy_above_hull_meV_per_atom": 73}, "notes_on_the_results": {"notes": ["By their coarse meshes of k-points, the list's energies can be several meV off.", "Another structure of this formula, one from the Materials Project in space group Fm-3m, lies 43 meV per atom below the crystal.", "Spins are parallel out to 2.89 Å, and opposed in all of the Co–Co pairs at 3.22 Å and in none at 4.09 Å. The spins form alternating (001) layers, 3.2 Å apart.", "This is the lowest state found from 14 collinear starts. The list's distances and energies, per Co, are from rougher runs with fewer k-points, on one structure close to the final one. With the two compared states relaxed and with the full k-points, this state lies 13.6 meV per Co below the state without moments."]}}